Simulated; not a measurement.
{"series": "The cleavage of MAX-phase Ti2AlC", "what_changes": "the plane", "about": "These values are gathered from the members' own records, and the series may have further members that aren't given here. A pair of members is compared in the methods that have both. The methods disagree on it if two put it in opposite orders, each by more than any stated margin, and it's otherwise too close to tell if one is within that margin. Signs are counted likewise. A percentage is null where the mean size is within the margin. Agreement between methods doesn't show that they're right.", "quantities": [{"quantity": "the lowest relaxed work of separation, in J/m²", "methods_and_checks": ["The work of separation is the energy to part the crystal at a cut, per unit area, and so is the sum of the two new faces' energies. The rigid one moves the two sides apart with no atom relaxed, and the traction is its slope with the opening. r²SCAN relaxed a member in VASP 6.6.1 (a patched build), and any other functional is a single point on its structures, strained to its own lattice but for HSE06 and r²SCAN+rVV10. The main method missed its check against published measurements, most of them taken from abstracts or at second hand: Griffith's toughness was off by 64% (1.3 MPa√m) at the median of 12 measured planes of metallic crystals, and too low in 9, as plastic flow adds to the real one, and the order was right in 60% of the pairs whose measurements differ by over 30%. The plane of lowest toughness was one that is seen to cleave most readily in 36 of 47 crystals."], "members": [{"member": "(0 0 0 1)", "note": "r²SCAN gave the host's atoms at the faces moments of up to 0.52 μB, though the crystal isn't a magnet. It tends to overstate metals' magnetism.", "r2SCAN": 3.92, "PBEsol": 4.05, "RPBE": 3.5, "r2SCAN+rVV10": 4.28}, {"member": "(1 0 -1 0)", "note": "No wider cell was searched. From either of two starts, a single point for PBEsol's value kept under half the moments of the state that it repeats, so it may be another magnetic state's. From either of two starts, a single point for RPBE's value kept under half the moments of the state that it repeats, so it may be another magnetic state's. r²SCAN gave the host's atoms at the faces moments of up to 0.18 μB, though the crystal isn't a magnet. It tends to overstate metals' magnetism.", "r2SCAN": 4.16, "PBEsol": 4.42, "RPBE": 3.56, "r2SCAN+rVV10": 4.62}, {"member": "(1 1 -2 0)", "note": "No wider cell was searched. The clean slab's relaxation reaches its held middle, whose bonds changed by up to 5.6% and whose forces reach 0.2 eV/Å. So a thicker slab may give a lower work. r²SCAN gave the host's atoms at the faces moments of up to 0.47 μB, though the crystal isn't a magnet. It tends to overstate metals' magnetism.", "r2SCAN": 5.01, "PBEsol": 5.34, "RPBE": 4.43, "r2SCAN+rVV10": 5.44}], "agreement": {"margin": 0.03, "all methods": {"on_each_member's_sign": {"agree": 3, "disagree": 0}, "on_each_pair's_order": {"agree": 3, "disagree": 0}}, "PBEsol against r2SCAN": {"on_each_member's_sign": {"agree": 3, "disagree": 0}, "on_each_pair's_order": {"agree": 3, "disagree": 0}, "mean_difference": 0.24, "mean_absolute_difference_as_percent_of_the_mean_size": 5.5, "mean_absolute_difference_in_changes_between_members_as_percent_of_their_mean_size": 18.3}, "RPBE against r2SCAN": {"on_each_member's_sign": {"agree": 3, "disagree": 0}, "on_each_pair's_order": {"agree": 3, "disagree": 0}, "mean_difference": -0.533, "mean_absolute_difference_as_percent_of_the_mean_size": 12.2, "mean_absolute_difference_in_changes_between_members_as_percent_of_their_mean_size": 16.5}, "r2SCAN+rVV10 against r2SCAN": {"on_each_member's_sign": {"agree": 3, "disagree": 0}, "on_each_pair's_order": {"agree": 3, "disagree": 0}, "mean_difference": 0.417, "mean_absolute_difference_as_percent_of_the_mean_size": 9.5, "mean_absolute_difference_in_changes_between_members_as_percent_of_their_mean_size": 9.2}}}, {"quantity": "the rigid work of separation, in J/m²", "methods_and_checks": ["The work of separation is the energy to part the crystal at a cut, per unit area, and so is the sum of the two new faces' energies. The rigid one moves the two sides apart with no atom relaxed, and the traction is its slope with the opening. r²SCAN relaxed a member in VASP 6.6.1 (a patched build), and any other functional is a single point on its structures, strained to its own lattice but for HSE06 and r²SCAN+rVV10. The main method missed its check against published measurements, most of them taken from abstracts or at second hand: Griffith's toughness was off by 64% (1.3 MPa√m) at the median of 12 measured planes of metallic crystals, and too low in 9, as plastic flow adds to the real one, and the order was right in 60% of the pairs whose measurements differ by over 30%. The plane of lowest toughness was one that is seen to cleave most readily in 36 of 47 crystals."], "members": [{"member": "(0 0 0 1)", "note": "r²SCAN gave the host's atoms at the faces moments of up to 0.52 μB, though the crystal isn't a magnet. It tends to overstate metals' magnetism.", "r2SCAN": 3.95, "PBEsol": 4.09, "RPBE": 3.52, "r2SCAN+rVV10": 4.31}, {"member": "(1 0 -1 0)", "note": "No wider cell was searched. From either of two starts, a single point for PBEsol's value kept under half the moments of the state that it repeats, so it may be another magnetic state's. From either of two starts, a single point for RPBE's value kept under half the moments of the state that it repeats, so it may be another magnetic state's. r²SCAN gave the host's atoms at the faces moments of up to 0.18 μB, though the crystal isn't a magnet. It tends to overstate metals' magnetism.", "r2SCAN": 4.41, "PBEsol": 4.66, "RPBE": 3.79, "r2SCAN+rVV10": 4.87}, {"member": "(1 1 -2 0)", "note": "No wider cell was searched. The clean slab's relaxation reaches its held middle, whose bonds changed by up to 5.6% and whose forces reach 0.2 eV/Å. So a thicker slab may give a lower work. r²SCAN gave the host's atoms at the faces moments of up to 0.47 μB, though the crystal isn't a magnet. It tends to overstate metals' magnetism.", "r2SCAN": 5.47, "PBEsol": 5.74, "RPBE": 4.82, "r2SCAN+rVV10": 5.89}], "agreement": {"margin": 0.03, "all methods": {"on_each_member's_sign": {"agree": 3, "disagree": 0}, "on_each_pair's_order": {"agree": 3, "disagree": 0}}, "PBEsol against r2SCAN": {"on_each_member's_sign": {"agree": 3, "disagree": 0}, "on_each_pair's_order": {"agree": 3, "disagree": 0}, "mean_difference": 0.22, "mean_absolute_difference_as_percent_of_the_mean_size": 4.8, "mean_absolute_difference_in_changes_between_members_as_percent_of_their_mean_size": 8.6}, "RPBE against r2SCAN": {"on_each_member's_sign": {"agree": 3, "disagree": 0}, "on_each_pair's_order": {"agree": 3, "disagree": 0}, "mean_difference": -0.567, "mean_absolute_difference_as_percent_of_the_mean_size": 12.3, "mean_absolute_difference_in_changes_between_members_as_percent_of_their_mean_size": 14.5}, "r2SCAN+rVV10 against r2SCAN": {"on_each_member's_sign": {"agree": 3, "disagree": 0}, "on_each_pair's_order": {"agree": 3, "disagree": 0}, "mean_difference": 0.413, "mean_absolute_difference_as_percent_of_the_mean_size": 9.0, "mean_absolute_difference_in_changes_between_members_as_percent_of_their_mean_size": 6.6}}}, {"quantity": "the peak of the rigid traction, in GPa", "methods_and_checks": ["The work of separation is the energy to part the crystal at a cut, per unit area, and so is the sum of the two new faces' energies. The rigid one moves the two sides apart with no atom relaxed, and the traction is its slope with the opening. r²SCAN relaxed a member in VASP 6.6.1 (a patched build), and any other functional is a single point on its structures, strained to its own lattice but for HSE06 and r²SCAN+rVV10. The main method missed its check against published measurements, most of them taken from abstracts or at second hand: Griffith's toughness was off by 64% (1.3 MPa√m) at the median of 12 measured planes of metallic crystals, and too low in 9, as plastic flow adds to the real one, and the order was right in 60% of the pairs whose measurements differ by over 30%. The plane of lowest toughness was one that is seen to cleave most readily in 36 of 47 crystals."], "members": [{"member": "(0 0 0 1)", "note": "r²SCAN gave the host's atoms at the faces moments of up to 0.52 μB, though the crystal isn't a magnet. It tends to overstate metals' magnetism.", "r2SCAN": 26.7, "PBEsol": 26.0, "RPBE": 23.6, "r2SCAN+rVV10": 27.5}, {"member": "(1 0 -1 0)", "note": "No wider cell was searched. From either of two starts, a single point for PBEsol's value kept under half the moments of the state that it repeats, so it may be another magnetic state's. From either of two starts, a single point for RPBE's value kept under half the moments of the state that it repeats, so it may be another magnetic state's. r²SCAN gave the host's atoms at the faces moments of up to 0.18 μB, though the crystal isn't a magnet. It tends to overstate metals' magnetism.", "r2SCAN": 31.1, "PBEsol": 32.1, "RPBE": 27.7, "r2SCAN+rVV10": 32.0}, {"member": "(1 1 -2 0)", "note": "No wider cell was searched. The clean slab's relaxation reaches its held middle, whose bonds changed by up to 5.6% and whose forces reach 0.2 eV/Å. So a thicker slab may give a lower work. r²SCAN gave the host's atoms at the faces moments of up to 0.47 μB, though the crystal isn't a magnet. It tends to overstate metals' magnetism.", "r2SCAN": 35.7, "PBEsol": 36.4, "RPBE": 31.8, "r2SCAN+rVV10": 36.6}], "agreement": {"margin": 0.3, "all methods": {"on_each_member's_sign": {"agree": 3, "disagree": 0}, "on_each_pair's_order": {"agree": 3, "disagree": 0}}, "PBEsol against r2SCAN": {"on_each_member's_sign": {"agree": 3, "disagree": 0}, "on_each_pair's_order": {"agree": 3, "disagree": 0}, "mean_difference": 0.333, "mean_absolute_difference_as_percent_of_the_mean_size": 2.6, "mean_absolute_difference_in_changes_between_members_as_percent_of_their_mean_size": 18.9}, "RPBE against r2SCAN": {"on_each_member's_sign": {"agree": 3, "disagree": 0}, "on_each_pair's_order": {"agree": 3, "disagree": 0}, "mean_difference": -3.47, "mean_absolute_difference_as_percent_of_the_mean_size": 11.1, "mean_absolute_difference_in_changes_between_members_as_percent_of_their_mean_size": 8.9}, "r2SCAN+rVV10 against r2SCAN": {"on_each_member's_sign": {"agree": 3, "disagree": 0}, "on_each_pair's_order": {"agree": 3, "disagree": 0}, "mean_difference": 0.867, "mean_absolute_difference_as_percent_of_the_mean_size": 2.8, "mean_absolute_difference_in_changes_between_members_as_percent_of_their_mean_size": 1.1}}}, {"quantity": "Griffith's toughness at its least, in MPa√m", "methods_and_checks": ["The work of separation is the energy to part the crystal at a cut, per unit area, and so is the sum of the two new faces' energies. The rigid one moves the two sides apart with no atom relaxed, and the traction is its slope with the opening. r²SCAN relaxed a member in VASP 6.6.1 (a patched build), and any other functional is a single point on its structures, strained to its own lattice but for HSE06 and r²SCAN+rVV10. The main method missed its check against published measurements, most of them taken from abstracts or at second hand: Griffith's toughness was off by 64% (1.3 MPa√m) at the median of 12 measured planes of metallic crystals, and too low in 9, as plastic flow adds to the real one, and the order was right in 60% of the pairs whose measurements differ by over 30%. The plane of lowest toughness was one that is seen to cleave most readily in 36 of 47 crystals."], "members": [{"member": "(0 0 0 1)", "note": "r²SCAN gave the host's atoms at the faces moments of up to 0.52 μB, though the crystal isn't a magnet. It tends to overstate metals' magnetism.", "r2SCAN": 1.06}, {"member": "(1 0 -1 0)", "note": "No wider cell was searched. From either of two starts, a single point for PBEsol's value kept under half the moments of the state that it repeats, so it may be another magnetic state's. From either of two starts, a single point for RPBE's value kept under half the moments of the state that it repeats, so it may be another magnetic state's. r²SCAN gave the host's atoms at the faces moments of up to 0.18 μB, though the crystal isn't a magnet. It tends to overstate metals' magnetism.", "r2SCAN": 1.12}, {"member": "(1 1 -2 0)", "note": "No wider cell was searched. The clean slab's relaxation reaches its held middle, whose bonds changed by up to 5.6% and whose forces reach 0.2 eV/Å. So a thicker slab may give a lower work. r²SCAN gave the host's atoms at the faces moments of up to 0.47 μB, though the crystal isn't a magnet. It tends to overstate metals' magnetism.", "r2SCAN": 1.23}]}]}